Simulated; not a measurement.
{"reaction": "SeFCl → SeCl + F", "what": "Loss of F from chlorofluoroselenium as a radical, in the gas", "about": "Each species is calculated as one uncharged molecule in vacuum, in its lowest form found, whatever its form in a real solid, liquid or vapour. Molecules are chosen to fill series, and some have never been made.", "series": ["Loss of F from MFCl as a radical, in the gas", "Loss of X from SeClX as a radical, in the gas", "Loss of F from SeFZ as a radical, in the gas"], "method": {"program": "The DFT code, in Gaussian basis sets, with all electrons and scalar relativity (X2C).", "structures": "Shapes, conformers and spins were searched with the learned potential OrbMol-v2. The lowest few of each spin were then relaxed in PBE0-D3(BJ), which also gave the harmonic vibrations. That used x2c-TZVPPall on C and H, and the energies' basis on other atoms.", "energies": "Single points on those structures, each with a search for lower electronic states, in x2c-TZVPPall (quadruple zeta from K on) with added diffuse functions, and with no counterpoise correction. Open shells are unrestricted, and so is a singlet where that lowers it. Each species has the spin that is lowest in ωB97M-V, which is the main method. ωB97M(2) is a double hybrid.", "CCSD(T)": "On restricted Hartree–Fock orbitals, in x2c-TZVPPall, plus MP2's change on going to x2c-QZVPPall with added diffuse functions. Hf to Hg instead have cc-pwCVTZ-PP and cc-pwCVQZ-PP, with core potentials. The valence is correlated, with any shells just under it, and the rest is frozen. It isn't extrapolated to a complete basis.", "thermal_terms": "An ideal gas at 1 bar, of rigid rotors with PBE0-D3(BJ)'s unscaled harmonic vibrations. The entropy of modes under about 100 cm⁻¹ is damped by Grimme's formula. Only one conformer counts, so entropies and free energies of floppy molecules are rough. All the methods share these terms, and the spin–orbit shift.", "charges_and_bond_orders": "Intrinsic charges and spin populations come from the DFT code's own form of intrinsic atomic orbitals, and bond orders are Wiberg–Mayer indices in similar orbitals.", "spin_orbit_coupling": "Only degenerate radicals' first-order lowering is counted, from their PBE0 orbitals, or for a free atom from the DFT code's built-in PBE atom."}, "check_against_measurements": "On 36 measured main-group bond enthalpies (nearly all to H, halogens or alkyls, and none of them to Ga or In), ωB97M-V is off by a mean of 10 kJ/mol (3.1%), and passes the marks that were set beforehand. Its changes between like molecules are 18% off, and 40 of the 40 clear ones have the right sign. The other methods' mean errors are PBE0-D3(BJ) 4.7% on 39, r²SCAN-D4 5.4% on 39, ωB97M(2) 3.3%, CCSD(T) 3.3% on 38. Cases that the two ωB97M functionals were probably fitted to don't count for those.", "check_of_the_search": "Of 139 random reactions that were searched again, with 2.5 times the effort and other random starts, 0 of 263 species and 2 of 32 saddles came out over 4 kJ/mol lower. The largest fall in a barrier was 41 kJ/mol (13%). The reaction enthalpies moved by a mean of 0.1 kJ/mol (0.04%). That leaves out 1 whose repeat hadn't ended.", "products_less_reactants": {"enthalpy_at_298_K_kJ_per_mol": {"ωB97M-V": 327.3, "PBE0-D3(BJ)": 320.3, "r²SCAN-D4": 328.6, "ωB97M(2)": 328.6, "CCSD(T)": 318.9}, "agreement": "The 5 values agree on its sign. They span 10 kJ/mol, or 3% of ωB97M-V's.", "its_parts_kJ_per_mol": {"ωB97M-V electronic energy": 341.2, "spin–orbit shift": -12.2, "PBE0-D3(BJ) zero-point energy": -5.2, "heating to 298 K": 3.5}, "PBE0-D3(BJ)_entropy_at_298_K_J_per_mol_K": 115, "ωB97M-V_Gibbs_energy_at_1_bar_kJ_per_mol": {"298 K": 293, "500 K": 269, "700 K": 245}, "D3(BJ)_dispersion's_part_of_PBE0's_value_kJ_per_mol": 1.8}, "the_broken_bond_in_PBE0-D3(BJ)": {"ligand": "F", "distances_Å": {"Se–F": 1.743}, "bond_order": 0.75, "relaxed_force_constant_N_per_m": 414, "ligand's_intrinsic_charge_e": -0.47, "ligand's_Bader_charge_e": -0.6, "electronic_energy_to_part_the_unrelaxed_fragments_kJ_per_mol": 334, "their_relaxation_afterwards_kJ_per_mol": {"the rest": 0, "the ligand": 0}}, "ceilings_on_the_rate": {"method": "A rough ceiling, as no path was searched: the equilibrium constant, times the rate at which the two products would rejoin if every collision of hard spheres 5 Å across did so, and at most kT/h. A barrier to rejoining, a change of spin or the need to line up makes the real rate lower, perhaps by powers of ten. It's the forward rate alone, in the high-pressure limit, so a small molecule at a reactor's pressure can be far slower, and a surface far faster. The rates aren't checked against measurements, and an error of 10 kJ/mol changes one 8-fold at 300 °C. The methods share their entropies, whose error can be tenfold too, and isn't in the spread.", "200 °C": {"log10_of_the_rate_per_s": {"ωB97M-V": -20.1, "PBE0-D3(BJ)": -19.3, "r²SCAN-D4": -20.3, "ωB97M(2)": -20.3, "CCSD(T)": -19.2}, "spread_across_methods_in_powers_of_ten": 1.1, "in_ωB97M-V": {"set_by": "the products' parting", "ΔH_kJ_per_mol": 328, "log10_of_the_prefactor_of_exp(−ΔH/RT)_per_s": 16.1}}, "300 °C": {"log10_of_the_rate_per_s": {"ωB97M-V": -13.8, "PBE0-D3(BJ)": -13.2, "r²SCAN-D4": -13.9, "ωB97M(2)": -13.9, "CCSD(T)": -13.1}, "spread_across_methods_in_powers_of_ten": 0.9, "in_ωB97M-V": {"set_by": "the products' parting", "ΔH_kJ_per_mol": 329, "log10_of_the_prefactor_of_exp(−ΔH/RT)_per_s": 16.1}}, "400 °C": {"log10_of_the_rate_per_s": {"ωB97M-V": -9.4, "PBE0-D3(BJ)": -8.9, "r²SCAN-D4": -9.5, "ωB97M(2)": -9.5, "CCSD(T)": -8.8}, "spread_across_methods_in_powers_of_ten": 0.8, "in_ωB97M-V": {"set_by": "the products' parting", "ΔH_kJ_per_mol": 329, "log10_of_the_prefactor_of_exp(−ΔH/RT)_per_s": 16.2}}}, "species": [{"species": "SeFCl", "name": "chlorofluoroselenium", "formula": "ClFSe", "spin": "singlet", "starts_relaxed": {"by the learned potential": 8, "by DFT, until clearly higher": 3}, "in_PBE0-D3(BJ)": {"bonds_to_the_centre": [{"ligand": "F", "count": 1, "distances_Å": {"Se–F": 1.743}, "bond_order": 0.75, "relaxed_force_constant_N_per_m": 414, "ligand's_intrinsic_charge_e": -0.47}, {"ligand": "Cl", "count": 1, "distances_Å": {"Se–Cl": 2.13}, "bond_order": 1.01, "relaxed_force_constant_N_per_m": 276, "ligand's_intrinsic_charge_e": -0.18}], "angles_degrees": {"Cl–Se–F": [99]}, "centre's_charge_e": {"intrinsic": 0.65, "Bader": 0.93}, "dipole_moment_D": 1.55, "highest_filled_level_eV": -7.08, "orbital_gap_eV": 4.68, "zero_point_energy_kJ_per_mol": 8.0, "entropy_at_298_K_J_per_mol_K": 289, "strongest_harmonic_infrared_bands_[cm⁻¹,km/mol]": [[212, 3], [440, 34], [680, 78]], "atoms_Å": "Se 0.000 0.000 0.000; F -1.725 -0.008 -0.253; Cl 0.484 -1.865 -0.906"}}, {"species": "SeCl", "name": "selenium monochloride", "formula": "ClSe", "spin": "doublet", "⟨S²⟩_in_ωB97M-V": 0.753, "starts_relaxed": {"by the learned potential": 8, "by DFT, until clearly higher": 1}, "in_PBE0-D3(BJ)": {"bonds_to_the_centre": [{"ligand": "Cl", "count": 1, "distances_Å": {"Se–Cl": 2.117}, "bond_order": 1.16, "relaxed_force_constant_N_per_m": 298, "ligand's_intrinsic_charge_e": -0.13}], "centre's_charge_e": {"intrinsic": 0.13, "Bader": 0.3}, "centre's_intrinsic_spin_population": 0.89, "dipole_moment_D": 0.67, "highest_filled_level_eV": -6.81, "orbital_gap_eV": 2.36, "zero_point_energy_kJ_per_mol": 2.7, "entropy_at_298_K_J_per_mol_K": 245, "strongest_harmonic_infrared_bands_[cm⁻¹,km/mol]": [[455, 21]], "atoms_Å": "Se 0.000 0.000 0.000; Cl -0.009 -1.930 0.871"}}, {"species": "F", "name": "fluorine atom", "formula": "F", "smiles": "[F]", "spin": "doublet", "⟨S²⟩_in_ωB97M-V": 0.752}], "run_times": ["search over shapes, conformers and spins, with the learned potential OrbMol-v2, 2 runs (2 to 3 atoms): 9 to 10 s each on 4 vCPUs (AMD EPYC).", "PBE0-D3(BJ) relaxations and vibrations, in the DFT code, 3 runs (1 to 3 atoms): 4 to 44 s each on 4 vCPUs (AMD EPYC).", "single points in four functionals, with PBE0's charges and bond orders, in the DFT code, 3 runs (1 to 3 atoms): 3 to 48 s each on 4 vCPUs (AMD EPYC).", "CCSD(T) in a triple-zeta basis, and MP2 in a quadruple-zeta one, in the DFT code, 3 runs (1 to 3 atoms): 4 to 16 s each on 4 vCPUs (AMD EPYC).", "PBE0-D3(BJ) single points of the two unrelaxed fragments, in the DFT code (2 atoms): 9 s on 4 vCPUs (AMD EPYC)."]}